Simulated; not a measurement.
{"formula": "Ca2RhAl", "space_group": "R3m", "property": "orbital make-up of the electronic states", "method": {"name": "r²SCAN+rVV10, with Löwdin's projections of the states", "program": "our DFT code", "known_error": "In our tests on 61 crystals, our DFT code and VASP agreed within 0.05 eV on a centre and 1 point on a share nine times in ten, but another choice of orbitals often changes a share by 10 to 60% of itself, and typically moves a centre by 0.1 eV, or by 0.3 for an early metal's d and 0.7 for a metal's p."}, "notes": ["Our DFT code projects the states on free atoms' orbitals, made orthogonal by Löwdin's method, and our own script averages over energy, so counts and shares are approximate.", "A shell's centre is the mean energy of the middle 80% of its filled states, over all its element's atoms, and its marks are the means around their 10% and 90% points. Its count includes its share of the bonds, so a formally empty shell has one too.", "Energies are from the Fermi level, and states are counted down to −12 eV, or −17 for Al 3p. A shell may have gaps between its marks, so its centre is a mean and needn't be a level. Weight in a distant band can pull a mark far out, and the centre too.", "Densities of states are of both spins, and are converged to about 5%, except beside narrow peaks and in dips. Those at the Fermi level are averaged over about 0.1 eV, so beside a steep edge they take in its tail.", "The rest of the states lies in shells that aren't named, such as most elements' outer s, or in no orbital, as between the atoms. Most metals' empty p shells aren't projected on, so their neighbours' counts and shares take in part of that weight.", "The empty d shell of Ca is projected on for the shares, and not for the counts.", "The d shell of Ca is wide enough to take in part of the neighbours' states, so its weight at the Fermi level can be too high."], "structure": {"cell": {"a": 4.181, "c": 22.531}, "sites": [["Ca", "3a", 0, 0, 0], ["Ca", "3a", 0, 0, 0.1787], ["Rh", "3a", 0, 0, 0.4221], ["Al", "3a", 0, 0, 0.7562]], "relaxed_in": "r²SCAN+rVV10", "starting_structure": "a calculated one from the Alexandria database"}, "values": {"filled_shells": {"Rh 4d": {"electrons_per_atom": 8.8, "centre_eV": -2.51, "lower_mark_eV": -3.7, "upper_mark_eV": -1.6}, "Al 3p": {"electrons_per_atom": 2.4, "centre_eV": -2.59, "lower_mark_eV": -3.8, "upper_mark_eV": -0.4}}, "states_at_the_fermi_level_per_eV_per_atom": 0.61, "mean_states_per_eV_per_atom_in_ranges_from_the_fermi_level": {"−1.5 to 0 eV": 0.46, "−0.3 to 0 eV": 0.56, "0 to 0.3 eV": 0.69, "0 to 1.5 eV": 0.79}, "shares_at_the_fermi_level_percent": {"Ca 3d": 31, "Al 3p": 25, "Rh 4d": 15, "the rest": 29}, "states_at_the_fermi_level_per_eV_per_atom_of_its_element": {"Ca 3d": 0.38, "Rh 4d": 0.35, "Al 3p": 0.61}}, "ground_state": {"method": "r²SCAN+rVV10", "program": "our DFT code", "energy_above_hull_meV_per_atom": 119, "magnetic_order": "none"}, "notes_on_the_results": {"notes": ["Within 1.5 eV of the Fermi level the density of states, per eV and atom and averaged over about 0.1 eV, is highest (0.98) at +0.60 eV. Within 1.5 eV of the Fermi level it is lowest (0.24) at −1.10 eV."]}, "run_times": {"this_property": ["Our DFT code, r²SCAN+rVV10 single point with density of states, 2 runs (4 atoms, 10×10×10 k-mesh, 18×18×18 k-mesh for the density of states): 19 to 22 s each on 16 vCPUs (AMD EPYC).", "Of these, the runs added for the analysis of the shells (methods run: r²SCAN+rVV10) used 5.1 vCPU-minutes.", "Of these, the runs added for the analysis of the Fermi level (methods run: r²SCAN+rVV10) used 5.9 vCPU-minutes.", "A calculation may also rest on runs that weren't added for it."]}}